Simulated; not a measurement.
{"formula": "Sr(AsF6)2", "space_group": "Pm-3m", "property": "orbital make-up of the electronic states", "method": {"name": "r²SCAN, with Löwdin's projections of the states", "program": "our DFT code", "known_error": "In our tests on 61 crystals, our DFT code and VASP agreed within 0.05 eV on a centre and 1 point on a share nine times in ten, but another choice of orbitals often changes a share by 10 to 60% of itself, and typically moves a centre by 0.1 eV, or by 0.3 for an early metal's d and 0.7 for a metal's p."}, "notes": ["Our DFT code projects the states on free atoms' orbitals, made orthogonal by Löwdin's method, and our own script averages over energy, so counts and shares are approximate.", "A shell's centre is the mean energy of the middle 80% of its filled states, over all its element's atoms, and its marks are the means around their 10% and 90% points. Its count includes its share of the bonds, so a formally empty shell has one too.", "What a shell has below the lowest energy that is counted, as in the 2s bands of N, O and F, is left out, so its count can be short.", "Energies are from the valence-band top, and states are counted down to −12 eV, or −17 for As 4s. A shell may have gaps between its marks, so its centre is a mean and needn't be a level. Weight in a distant band can pull a mark far out, and the centre too.", "The shares of the highest filled and the lowest empty state are means over any states that are degenerate with them. Those within 0.3 eV can differ, since a flatter band nearby can outweigh that state.", "The empty d shell of Sr is projected on for the shares, and not for the counts.", "The d shell of Sr is wide enough to take in part of the neighbours' states, so its weight in the filled states can be too high.", "The remaining notes are on the crystal's structure and ground state.", "The gap of a halide in r²SCAN is typically 25 to 35% too narrow, by our tests."], "caution": "Some of these results are doubtful; see the notes after them.", "structure": {"cell": {"a": 9.844}, "sites": [["Sr", "1a", 0, 0, 0], ["Sr", "3d", 0.5, 0, 0], ["As", "8g", 0.2521, 0.2521, 0.2521], ["F", "24m", 0.1288, 0.1288, 0.3034], ["F", "24m", 0.3639, 0.3639, 0.184]], "relaxed_in": "r²SCAN", "starting_structure": "a calculated one from the Materials Project"}, "values": {"filled_shells": {"As 4s": {"electrons_per_atom": 0.6, "centre_eV": -8.62, "lower_mark_eV": -8.8, "upper_mark_eV": -8.4}, "As 4p": {"electrons_per_atom": 0.9, "centre_eV": -4.83, "lower_mark_eV": -5.2, "upper_mark_eV": -3.5}, "F 2p": {"electrons_per_atom": 5.6, "centre_eV": -2.04, "lower_mark_eV": -5.0, "upper_mark_eV": -0.5}}, "shares_within_0.3_eV_of_the_valence_band_top_percent": {"F 2p": 100}, "shares_within_0.3_eV_of_the_conduction_band_bottom_percent": {"As 4s": 29, "F 2p": 26, "Sr 4d": 2, "As 4p": 1, "the rest": 42}, "shares_of_the_highest_filled_state_percent": {"F 2p": 100}, "shares_of_the_lowest_empty_state_percent": {"As 4s": 29, "F 2p": 24, "Sr 4d": 2, "the rest": 44}}, "ground_state": {"method": "r²SCAN", "program": "our DFT code", "energy_above_hull_meV_per_atom": 93, "magnetic_order": "none"}, "notes_on_the_results": {"notes": ["The rest of the states lies in shells that aren't named, such as most elements' outer s, or in no orbital, as between the atoms. At the conduction-band bottom it is so large that the named shells are a poor description. Most metals' empty p shells aren't projected on, so their neighbours' counts and shares take in part of that weight.", "The remaining notes are on the crystal's structure and ground state.", "The crystal lies 93 meV per atom above another structure of this formula, one built by analogy with a form of MnAs₂F₁₂, in space group I-42d."]}, "run_times": {"this_property": ["Our DFT code, r²SCAN single point with density of states, 2 runs (60 atoms, 3×3×3 k-mesh, 6×6×6 k-mesh for the density of states): 54 s to 2.1 min each on 16 vCPUs (Intel Xeon).", "Of these, the runs added for the analysis of the shells (methods run: r²SCAN) used 14 vCPU-minutes.", "Of these, the runs added for the analysis of the band edges (methods run: r²SCAN) used 34 vCPU-minutes.", "A calculation may also rest on runs that weren't added for it."]}}